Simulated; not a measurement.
{"formula": "RhIrGaAl", "space_group": "F-43m", "property": "Bader charges", "method": {"name": "r²SCAN, with Bader's analysis of the density", "program": "our DFT code", "known_error": "In our tests on over 100 crystals, our DFT code's and VASP's mean charges of an element differed by 0.01 e in the median, and by about 0.3 e at most, in perchlorates, where our DFT code's match a calculation with all the electrons."}, "notes": ["A Bader charge is not an oxidation state: in a salt it's usually smaller, and in an alloy it also counts how the atoms share the space.", "Our own script averages the atoms' charges, and gives any maximum of the density on a bond between two like atoms of a non-metal or metalloid to those atoms.", "Electrons between the atoms, as in an electride, count as an atom's unless the density has a maximum there.", "The values leave out spin–orbit coupling."], "structure": {"cell": {"a": 5.999}, "sites": [["Rh", "4a", 0, 0, 0], ["Ir", "4b", 0.5, 0.5, 0.5], ["Ga", "4c", 0.25, 0.25, 0.25], ["Al", "4d", 0.75, 0.75, 0.75]], "relaxed_in": "r²SCAN", "starting_structure": "a calculated one from the Alexandria database"}, "values": {"mean_charges_e": {"Rh": -1.08, "Ir": -1.89, "Ga": 0.78, "Al": 2.19}, "mean_basin_volumes_Å3": {"Rh": 17.6, "Ir": 21.6, "Ga": 10.1, "Al": 4.6}}, "ground_state": {"method": "r²SCAN", "program": "our DFT code", "energy_above_hull_meV_per_atom": 41, "magnetic_order": "none"}, "run_times": {"this_property": ["Our DFT code, r²SCAN single point with Bader charges (4 atoms, 16×16×16 k-mesh): 10 s on 4 vCPUs (AMD EPYC)."]}}